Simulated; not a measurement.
{"subject": "A step of wet etching: the Si–Si bond of SiH₂(OH)–Si(GeH₃)₃, attacked in water by H₂O₂, as an oxidant, with 3 further water molecules", "context": "The cluster is a free molecule that stands for one site of SiGe, with no lattice to hold it. The etchant is met in peroxide baths. Clusters and etchants are crossed systematically, so this needn't be a workable etch, and one step's rate isn't a film's etch rate.", "cluster_smiles": "O[SiH2:1][Si:2]([GeH3])([GeH3])[GeH3]", "etchant_smiles": "[OH:3][OH:4]", "numbered_atoms": "1 is the centre, 2 leaves it, and 3 or an atom like it attacks, and parts from 4. Protons on N, O, S and halogens are free to move, so the names are of the starting forms.", "total_charge": 0, "method": {"search": "A learned potential (OrbMol-v2), with a correction for the solvent that we fitted to DFT, searched at random for the complexes, intermediates and saddles, with protons passing directly or by way of the other molecules. It kept only paths on which the named etchant breaks the named bond, though a water may bind the centre too, and which leave the cluster's other bonds whole. So an attack by another of the molecules, on another bond or on a capping group may be faster. Most of that search ran on a quicker network that we taught to copy the potential, which then refined the lowest. All structures are closed shells, so no path by way of radicals, or of the solid's own electrons and holes, was searched.", "structures_and_vibrations": "B3LYP-D4 in PySCF, in a C-PCM continuum of water with SMD's radii (but at least 2 Å for metals), then converged the lowest candidates, followed each saddle downhill to both its ends by relaxations in short steps, and gave the vibrations, by differences of its forces. Its basis is def2-SVP on H to F, and def2-TZVP on heavier atoms without the main groups' f functions, with diffuse functions on N, chalcogens and halogens. Every structure, vibration and energy here is from DFT or beyond. ", "energies": "Final energies are single points by PySCF, in the def2-TZVPD basis with density fitting, in SMD's continuum of water at 25 °C, with SMD18's radii for Br and I and at least 2 Å for each metal. Elements past Kr have def2's scalar-relativistic core potentials, and there is no other relativity, no spin–orbit coupling and no counterpoise correction. The second continuum is C-PCM, with 1.2 times the van der Waals radii (1.32 Å for H, and at least 2.4 Å for metals) and no surface tensions. The values in a vacuum are on the same structures. There most ions with two or more negative charges don't bind their last electrons, which only the basis holds in. CCSD(T) is a composite estimate of its basis limit in a vacuum, with ωB97M-V's solvation energy added: Hartree–Fock in quadruple zeta, MP2's correlation extrapolated from triple and quadruple zeta (both by PySCF), and Psi4's DLPNO-CCSD(T) less its local MP2 in triple zeta, with its normal cut-offs, but for a tight one on pairs and looser ones on triples. The bases are jun-cc-pV(n+d)Z for H, B to F and Al to Cl, cc-pwCVnZ for the d block, and aug-cc-pwCVnZ less its highest diffuse shell for the heavier p block, with core potentials from Cu on. The d block's outer cores and the heavier p block's d shells are correlated, and other cores are frozen. On 14 small reactions of ours, the local approximation was 0.014 eV (0.6% of their mean size) from canonical CCSD(T) on average, and at most 0.04 eV (3%), and bound every complex a little too weakly.", "charges_and_bond_orders": "Charges, Wiberg's bond orders (both in intrinsic atomic orbitals) and frontier levels are ωB97M-V's in SMD. Atoms are numbered by their lines in that point's own structure, and angles are in degrees.", "free_energies": "A free energy adds to each method's energy the zero-point and thermal terms of a rigid rotor and harmonic oscillator, with Grimme's free-rotor entropy for soft modes, at 1 mol/L. Each state is the lowest arrangement that was found for it, with no symmetry number or entropy of conformers, so values are for one bond. Changes of conformer and of hydrogen bonds, the moves of protons away from an intermediate's centre or within the reactants' and products' complexes, and a metal's uptake of water are all taken to be fast.", "barriers_and_rates": "The barrier is the largest rise in free energy along the path, from the separate reactants, their complex, or any intermediate that is reached before that rise's top. B3LYP-D4, with estimated thermal terms, judges which minima off the path are so reached. But where such a minimum seemed deep enough to raise the barrier, and its way in lay within about 30 kJ/mol of that top, ωB97M-V at 25 °C settles it for all methods. Every method's barrier is along the path that is lowest by ωB97M-V, which needn't be its own lowest. Rates are Eyring's, with no tunnelling or recrossing. The continuum is that of pure water at 25 °C at every temperature, which is a rough stand-in for a hot or concentrated bath, and its own entropy is counted in the energy. Bringing molecules together costs a gas's entropy here, so a barrier from the separate reactants probably grows too fast with temperature, by roughly 15 kJ/mol in 100 K, and these rates give no reliable activation energy."}, "known_errors": "These calculations missed their check against measurements, in every method. On 31 measured rates of molecules in water, ωB97M-V's barriers are 13 kJ/mol (17%) off on average, which is over a hundredfold in rate. It orders 49 of 53 clearly different pairs of molecules' rates rightly, but its differences are about as far off as the measured ones are large. Against 19 etch rates of Si, Ge and their compounds, each taken as one site's barrier, it's 27 kJ/mol (30%) off, and orders only 16 of 21 clear pairs rightly, so it doesn't predict selectivities. Its 22 activation energies are 30 kJ/mol (51%) too low on average. No molecule tested an oxidation, fluoride's attack on Si, or any bond of Si or Ge but Si–O, and nothing tested HfO₂, ZrO₂, a low-k film or any III–V compound but AlN. For Si–Si and Si–H bonds, ωB97M-V's barriers are 4 kJ/mol (5%) off on average against five etch rates of silicon, in baths with no oxidant. In our oxidations by peroxides, ωB97M-V is on average 14 kJ/mol (about 12% of the barrier) above CCSD(T) at 100 highest saddles whose O–O is over 1.7 Å, by up to 49, but on average level with it at 292 shorter ones. So a barrier with a long O–O is probably too high, and its choice between two mechanisms with unlike O–O lengths is unreliable. The products' complex is the lowest oxidised form that was found, which may lie further steps beyond the last saddle. In our own tests, three new searches in place of the one, with an earlier and less thorough way of following them up, moved 102 barriers by 4 kJ/mol (6%) on average, 13 of them by over 10, and by at most 26. Converging and vibrating the structures again in a triple-zeta basis on every atom moved 21 smaller cases' barriers by 1.2 kJ/mol (1.4%) on average, and by at most 4. The forces leave out the grid's response. Adding it, on a finer grid, moved 34 structures' free energies by 0.3 kJ/mol on average (0.4% of a typical barrier), and by at most 3.", "separate_reactants": {"about": "The zero of every level is the cluster alone at 1 mol/L, and the etchant together with its waters at 1 mol/L, each in the continuum.", "cluster": {"centre": "Si2", "centre's_charge": 0.9, "centre's_neighbours": [{"atoms": "Si2–Si3", "group": "Si(Ge)(Ge)(Ge), which leaves", "length_ang": 2.341, "bond_order": 0.95, "charge": -0.11}, {"atoms": "Si2–O1", "group": "OH", "length_ang": 1.671, "bond_order": 0.75, "charge": -0.91, "hydrogen_bonds_accepted": 0, "angle_from_the_leaving_atom": 112}, {"atoms": "Si2–H8", "group": "H", "length_ang": 1.484, "bond_order": 0.93, "charge": -0.15, "angle_from_the_leaving_atom": 112}, {"atoms": "Si2–H9", "group": "H", "length_ang": 1.49, "bond_order": 0.9, "charge": -0.17, "angle_from_the_leaving_atom": 110}], "highest_filled_eV": -9.312, "lowest_empty_eV": 0.725, "imaginary_modes_counted_as_real_per_cm": ["11i"]}, "etchant_with_its_waters": {"molecules": "H₂O₂ + 3 H₂O", "highest_filled_eV": -10.452}}, "mechanism": "oxidation in several steps", "lowest_path_found": [{"point": "the reactants' complex", "molecules": "Ge₃Si₂H₁₂O + H₂O₂ + 3 H₂O", "free_energy_at_25_C_kJ_per_mol": {"ωB97M-V": 21.8, "PBE0-D3(BJ)": 17.4, "r²SCAN-D4": 16.7, "LC-ωPBE-D3(BJ)": 23.3, "ωB97M-V in C-PCM": 30.2}, "energy_without_thermal_terms_by_ωB97M-V_kJ_per_mol": -43.0, "centre": "Si2", "centre's_charge": 0.89, "centre's_neighbours": [{"atoms": "Si2–Si3", "group": "Si(Ge)(Ge)(Ge), which leaves", "length_ang": 2.342, "bond_order": 0.95, "charge": -0.11}, {"atoms": "Si2–O1", "group": "OH", "length_ang": 1.665, "bond_order": 0.75, "charge": -0.9, "hydrogen_bonds_accepted": 1, "angle_from_the_leaving_atom": 112}, {"atoms": "Si2–H13", "group": "H", "length_ang": 1.49, "bond_order": 0.91, "charge": -0.17, "angle_from_the_leaving_atom": 110}, {"atoms": "Si2–H14", "group": "H", "length_ang": 1.485, "bond_order": 0.93, "charge": -0.15, "angle_from_the_leaving_atom": 111}]}, {"point": "saddle 1", "what": "Between the two ends of its descents, Si2–O8 forms, H29 moves from O11 to O10 and H31 moves from O8 to O11.", "unstable_mode_per_cm": "540i", "that_mode_mostly_changes": ["O11–H29", "O10–H29"], "free_energy_at_25_C_kJ_per_mol": {"ωB97M-V": 76.9, "PBE0-D3(BJ)": 73.3, "r²SCAN-D4": 63.0, "LC-ωPBE-D3(BJ)": 76.3, "ωB97M-V in C-PCM": 87.4}, "energy_without_thermal_terms_by_ωB97M-V_kJ_per_mol": 15.0, "note": "By ωB97M-V, with the thermal terms, it lies under a neighbouring minimum, and so is no barrier from that side.", "centre": "Si2", "centre's_charge": 0.92, "centre's_neighbours": [{"atoms": "Si2–Si3", "group": "Si(Ge)(Ge)(Ge), which leaves", "length_ang": 2.388, "bond_order": 0.88, "charge": -0.11}, {"atoms": "Si2–O1", "group": "OH", "length_ang": 1.79, "bond_order": 0.53, "charge": -0.91, "hydrogen_bonds_accepted": 1, "angle_from_the_leaving_atom": 95}, {"atoms": "Si2–O8", "group": "O(O)", "length_ang": 1.902, "bond_order": 0.43, "charge": -0.52, "hydrogen_bonds_accepted": 1, "angle_from_the_leaving_atom": 92}, {"atoms": "Si2–H13", "group": "H", "length_ang": 1.493, "bond_order": 0.89, "charge": -0.19, "angle_from_the_leaving_atom": 112}, {"atoms": "Si2–H14", "group": "H", "length_ang": 1.493, "bond_order": 0.86, "charge": -0.2, "angle_from_the_leaving_atom": 127}], "other_changing_bonds": [{"atoms": "O8–H31", "length_ang": 1.555, "bond_order": 0.18}, {"atoms": "O10–H29", "length_ang": 1.181, "bond_order": 0.45}, {"atoms": "O11–H29", "length_ang": 1.241, "bond_order": 0.39}, {"atoms": "O11–H31", "length_ang": 1.025, "bond_order": 0.66}], "other_imaginary_modes_counted_as_real_per_cm": ["10i"]}, {"point": "intermediate 1", "what": "an adduct", "molecules": "Ge₃Si₂H₁₃O₃⁻ + H₃O⁺ + 2 H₂O", "free_energy_at_25_C_kJ_per_mol": {"ωB97M-V": 83.8, "PBE0-D3(BJ)": 79.0, "r²SCAN-D4": 65.2, "LC-ωPBE-D3(BJ)": 90.7, "ωB97M-V in C-PCM": 86.7}, "energy_without_thermal_terms_by_ωB97M-V_kJ_per_mol": 13.9, "centre": "Si2", "centre's_charge": 0.97, "centre's_neighbours": [{"atoms": "Si2–Si3", "group": "Si(Ge)(Ge)(Ge), which leaves", "length_ang": 2.38, "bond_order": 0.85, "charge": -0.1}, {"atoms": "Si2–O1", "group": "OH", "length_ang": 1.736, "bond_order": 0.62, "charge": -0.84, "hydrogen_bonds_accepted": 1, "angle_from_the_leaving_atom": 123}, {"atoms": "Si2–O8", "group": "O(O)", "length_ang": 1.848, "bond_order": 0.43, "charge": -0.54, "hydrogen_bonds_accepted": 1, "angle_from_the_leaving_atom": 85}, {"atoms": "Si2–H13", "group": "H", "length_ang": 1.548, "bond_order": 0.77, "charge": -0.29, "angle_from_the_leaving_atom": 90}, {"atoms": "Si2–H14", "group": "H", "length_ang": 1.495, "bond_order": 0.87, "charge": -0.21, "angle_from_the_leaving_atom": 120}]}, {"point": "saddle 2", "what": "Between the two ends of its descents, H25 moves from O9 to O1 and H26 moves from O10 to O9.", "unstable_mode_per_cm": "464i", "that_mode_mostly_changes": ["O9–H26", "O10–H26"], "free_energy_at_25_C_kJ_per_mol": {"ωB97M-V": 77.3, "PBE0-D3(BJ)": 73.9, "r²SCAN-D4": 63.6, "LC-ωPBE-D3(BJ)": 76.4, "ωB97M-V in C-PCM": 91.1}, "energy_without_thermal_terms_by_ωB97M-V_kJ_per_mol": 11.7, "note": "By ωB97M-V, with the thermal terms, it lies under a neighbouring minimum, and so is no barrier from that side.", "centre": "Si2", "centre's_charge": 0.92, "centre's_neighbours": [{"atoms": "Si2–Si3", "group": "Si(Ge)(Ge)(Ge), which leaves", "length_ang": 2.387, "bond_order": 0.88, "charge": -0.11}, {"atoms": "Si2–O1", "group": "OH", "length_ang": 1.815, "bond_order": 0.5, "charge": -0.89, "hydrogen_bonds_accepted": 1, "angle_from_the_leaving_atom": 95}, {"atoms": "Si2–O8", "group": "O(O)", "length_ang": 1.868, "bond_order": 0.46, "charge": -0.55, "hydrogen_bonds_accepted": 1, "angle_from_the_leaving_atom": 93}, {"atoms": "Si2–H13", "group": "H", "length_ang": 1.493, "bond_order": 0.89, "charge": -0.19, "angle_from_the_leaving_atom": 112}, {"atoms": "Si2–H14", "group": "H", "length_ang": 1.494, "bond_order": 0.86, "charge": -0.2, "angle_from_the_leaving_atom": 126}], "other_changing_bonds": [{"atoms": "O1–H25", "length_ang": 1.554, "bond_order": 0.18}, {"atoms": "O9–H25", "length_ang": 1.027, "bond_order": 0.66}, {"atoms": "O9–H26", "length_ang": 1.264, "bond_order": 0.37}, {"atoms": "O10–H26", "length_ang": 1.164, "bond_order": 0.46}]}, {"point": "intermediate 2", "what": "an adduct", "molecules": "Ge₃Si₂H₁₄O₃ + 3 H₂O", "free_energy_at_25_C_kJ_per_mol": {"ωB97M-V": 38.6, "PBE0-D3(BJ)": 44.4, "r²SCAN-D4": 40.1, "LC-ωPBE-D3(BJ)": 43.3, "ωB97M-V in C-PCM": 43.4}, "energy_without_thermal_terms_by_ωB97M-V_kJ_per_mol": -26.4, "centre": "Si2", "centre's_charge": 0.84, "centre's_neighbours": [{"atoms": "Si2–Si3", "group": "Si(Ge)(Ge)(Ge), which leaves", "length_ang": 2.351, "bond_order": 0.94, "charge": -0.08}, {"atoms": "Si2–O1", "group": "OH₂", "length_ang": 2.359, "bond_order": 0.19, "charge": -0.75, "hydrogen_bonds_accepted": 0, "angle_from_the_leaving_atom": 86}, {"atoms": "Si2–O7", "group": "O(O)", "length_ang": 1.757, "bond_order": 0.58, "charge": -0.54, "hydrogen_bonds_accepted": 1, "angle_from_the_leaving_atom": 94}, {"atoms": "Si2–H13", "group": "H", "length_ang": 1.479, "bond_order": 0.92, "charge": -0.15, "angle_from_the_leaving_atom": 116}, {"atoms": "Si2–H14", "group": "H", "length_ang": 1.474, "bond_order": 0.92, "charge": -0.16, "angle_from_the_leaving_atom": 123}]}, {"point": "saddle 3", "what": "Between the two ends of its descents, Si3–O7 forms, Si2–Si3 breaks, O7–O8 breaks, H29 moves from O1 to O11 and H31 moves from O11 to O8.", "unstable_mode_per_cm": "432i", "that_mode_mostly_changes": ["O7–O8", "Si3–O7"], "free_energy_at_25_C_kJ_per_mol": {"ωB97M-V": 97.7, "PBE0-D3(BJ)": 84.9, "r²SCAN-D4": 52.5, "LC-ωPBE-D3(BJ)": 121.2, "ωB97M-V in C-PCM": 93.4}, "energy_without_thermal_terms_by_ωB97M-V_kJ_per_mol": 36.6, "centre": "Si2", "centre's_charge": 1.03, "centre's_neighbours": [{"atoms": "Si2–Si3", "group": "Si(Ge)(Ge)(Ge), which leaves", "length_ang": 2.473, "bond_order": 0.65, "charge": -0.04}, {"atoms": "Si2–O1", "group": "OH₂", "length_ang": 1.858, "bond_order": 0.44, "charge": -0.71, "hydrogen_bonds_accepted": 0, "angle_from_the_leaving_atom": 167}, {"atoms": "Si2–O7", "group": "O(O)", "length_ang": 1.703, "bond_order": 0.69, "charge": -0.59, "hydrogen_bonds_accepted": 0, "angle_from_the_leaving_atom": 72}, {"atoms": "Si2–H13", "group": "H", "length_ang": 1.484, "bond_order": 0.87, "charge": -0.19, "angle_from_the_leaving_atom": 99}, {"atoms": "Si2–H14", "group": "H", "length_ang": 1.49, "bond_order": 0.85, "charge": -0.2, "angle_from_the_leaving_atom": 92}], "other_changing_bonds": [{"atoms": "Si3–O7", "length_ang": 2.531, "bond_order": 0.14}, {"atoms": "O7–O8", "length_ang": 1.633, "bond_order": 0.79}]}, {"point": "the products' complex", "molecules": "Ge₃Si₂H₁₂O₂ + 4 H₂O", "free_energy_at_25_C_kJ_per_mol": {"ωB97M-V": -483.5, "PBE0-D3(BJ)": -461.2, "r²SCAN-D4": -475.5, "LC-ωPBE-D3(BJ)": -472.7, "ωB97M-V in C-PCM": -477.2}, "energy_without_thermal_terms_by_ωB97M-V_kJ_per_mol": -552.6, "centre": "Si2", "centre's_charge": 1.37, "centre's_neighbours": [{"atoms": "Si2–Si3", "group": "Si(Ge)(Ge)(Ge)(O), which leaves", "length_ang": 3.111, "bond_order": 0, "charge": 0.59}, {"atoms": "Si2–O1", "group": "OH", "length_ang": 1.64, "bond_order": 0.79, "charge": -0.9, "hydrogen_bonds_accepted": 1}, {"atoms": "Si2–O8", "group": "O(Si)", "length_ang": 1.654, "bond_order": 0.71, "charge": -0.99, "hydrogen_bonds_accepted": 1}, {"atoms": "Si2–H13", "group": "H", "length_ang": 1.475, "bond_order": 0.89, "charge": -0.18}, {"atoms": "Si2–H14", "group": "H", "length_ang": 1.481, "bond_order": 0.87, "charge": -0.2}]}], "barrier": {"at_25_C_kJ_per_mol": {"ωB97M-V": 97.7, "PBE0-D3(BJ)": 84.9, "r²SCAN-D4": 65.2, "LC-ωPBE-D3(BJ)": 121.2, "ωB97M-V in C-PCM": 93.4}, "range_over_the_methods_kJ_per_mol": 56.0, "that_range_as_percent_of_ωB97M-V's_barrier": 57, "by_ωB97M-V_it_runs": "from the separate reactants to saddle 3", "its_parts_by_ωB97M-V_kJ_per_mol": {"energy_in_a_vacuum": -12.4, "the_continuum": 49.0, "zero_point_energy": 3.0, "thermal_enthalpy": -1.6, "minus_T_times_entropy": 59.8}, "the_same_rise_by_the_structures'_B3LYP-D4_kJ_per_mol": 86.5}, "rates": [{"celsius": 25, "barrier_by_ωB97M-V_kJ_per_mol": 97.7, "log10_of_the_rate_per_second_with_1_mol_per_L_of_etchant": {"ωB97M-V": -4.3, "PBE0-D3(BJ)": -2.1, "r²SCAN-D4": 1.4, "LC-ωPBE-D3(BJ)": -8.4, "ωB97M-V in C-PCM": -3.6}, "log10_of_the_dilute_rate_constant_from_the_separate_reactants_by_ωB97M-V_L_per_mol_s": -4.3}, {"celsius": 80, "barrier_by_ωB97M-V_kJ_per_mol": 108.9, "log10_of_the_rate_per_second_with_1_mol_per_L_of_etchant": {"ωB97M-V": -3.2, "PBE0-D3(BJ)": -1.4, "r²SCAN-D4": 1.4, "LC-ωPBE-D3(BJ)": -6.7, "ωB97M-V in C-PCM": -2.6}}], "another_path": {"mechanism": "oxidation in several steps", "points": ["the reactants' complex", {"point": "saddle 4", "what": "Between the two ends of its descents, Si2–O7 forms, H24 moves from O7 to O10, H28 moves from O10 to O11 and H31 moves from O11 to O1.", "unstable_mode_per_cm": "637i", "that_mode_mostly_changes": ["O10–H28", "O11–H28"], "free_energy_at_25_C_kJ_per_mol": {"ωB97M-V": 81.1, "PBE0-D3(BJ)": 75.1, "r²SCAN-D4": 60.2, "LC-ωPBE-D3(BJ)": 84.1, "ωB97M-V in C-PCM": 87.3}, "energy_without_thermal_terms_by_ωB97M-V_kJ_per_mol": 29.5, "centre": "Si2", "centre's_charge": 0.97, "centre's_neighbours": [{"atoms": "Si2–Si3", "group": "Si(Ge)(Ge)(Ge), which leaves", "length_ang": 2.379, "bond_order": 0.85, "charge": -0.11}, {"atoms": "Si2–O1", "group": "OH", "length_ang": 1.716, "bond_order": 0.65, "charge": -0.86, "hydrogen_bonds_accepted": 1, "angle_from_the_leaving_atom": 121}, {"atoms": "Si2–O7", "group": "O(O)", "length_ang": 1.879, "bond_order": 0.41, "charge": -0.53, "hydrogen_bonds_accepted": 1, "angle_from_the_leaving_atom": 84}, {"atoms": "Si2–H13", "group": "H", "length_ang": 1.548, "bond_order": 0.77, "charge": -0.29, "angle_from_the_leaving_atom": 90}, {"atoms": "Si2–H14", "group": "H", "length_ang": 1.496, "bond_order": 0.87, "charge": -0.21, "angle_from_the_leaving_atom": 121}], "other_changing_bonds": [{"atoms": "O1–H31", "length_ang": 1.526, "bond_order": 0.19}, {"atoms": "O7–H24", "length_ang": 1.542, "bond_order": 0.18}, {"atoms": "O10–H24", "length_ang": 1.029, "bond_order": 0.66}, {"atoms": "O10–H28", "length_ang": 1.212, "bond_order": 0.41}, {"atoms": "O11–H28", "length_ang": 1.205, "bond_order": 0.42}, {"atoms": "O11–H31", "length_ang": 1.03, "bond_order": 0.65}], "other_imaginary_modes_counted_as_real_per_cm": ["30i"]}, "intermediate 2", "saddle 3", "the products' complex"], "barrier_at_25_C_kJ_per_mol": {"ωB97M-V": 97.7, "PBE0-D3(BJ)": 84.9, "r²SCAN-D4": 60.2, "LC-ωPBE-D3(BJ)": 121.2, "ωB97M-V in C-PCM": 93.4}}, "a_third_path": {"mechanism": "oxidation in several steps", "points": ["the reactants' complex", "saddle 1", "intermediate 1", {"point": "saddle 5", "what": "Between the two ends of its descents, Si3–O8 forms, Si2–Si3 breaks, O7–O8 breaks and H27 moves from O9 to O7.", "unstable_mode_per_cm": "382i", "that_mode_mostly_changes": ["O7–O8", "Si3–O8"], "free_energy_at_25_C_kJ_per_mol": {"ωB97M-V": 99.6, "PBE0-D3(BJ)": 86.5, "r²SCAN-D4": 57.5, "LC-ωPBE-D3(BJ)": 119.1, "ωB97M-V in C-PCM": 105.4}, "energy_without_thermal_terms_by_ωB97M-V_kJ_per_mol": 34.9, "centre": "Si2", "centre's_charge": 1.05, "centre's_neighbours": [{"atoms": "Si2–Si3", "group": "Si(Ge)(Ge)(Ge), which leaves", "length_ang": 2.443, "bond_order": 0.71, "charge": -0.06}, {"atoms": "Si2–O1", "group": "OH", "length_ang": 1.719, "bond_order": 0.64, "charge": -0.88, "hydrogen_bonds_accepted": 1, "angle_from_the_leaving_atom": 127}, {"atoms": "Si2–O8", "group": "O(O)", "length_ang": 1.765, "bond_order": 0.52, "charge": -0.59, "hydrogen_bonds_accepted": 0, "angle_from_the_leaving_atom": 73}, {"atoms": "Si2–H13", "group": "H", "length_ang": 1.537, "bond_order": 0.77, "charge": -0.28, "angle_from_the_leaving_atom": 88}, {"atoms": "Si2–H14", "group": "H", "length_ang": 1.495, "bond_order": 0.86, "charge": -0.22, "angle_from_the_leaving_atom": 119}], "other_changing_bonds": [{"atoms": "Si3–O8", "length_ang": 2.556, "bond_order": 0.14}, {"atoms": "O7–O8", "length_ang": 1.601, "bond_order": 0.82}, {"atoms": "O7–H27", "length_ang": 1.507, "bond_order": 0.19}, {"atoms": "O9–H27", "length_ang": 1.036, "bond_order": 0.64}]}, "the products' complex"], "barrier_at_25_C_kJ_per_mol": {"ωB97M-V": 99.6, "PBE0-D3(BJ)": 86.5, "r²SCAN-D4": 65.2, "LC-ωPBE-D3(BJ)": 119.1, "ωB97M-V in C-PCM": 105.4}}, "net_reaction": {"about": "That bond's reaction with the neutral reagent, between separate molecules in the continuum with no explicit water, each at 1 mol/L but for water, which is pure. The path's own products may differ from these, as by taking up water. Against eight measured equilibria, ωB97M-V's net reactions are 28 kJ/mol (109%) too favourable for the four in which HF replaces a borate's OH, and 6 (47%) off on average for the rest.", "smiles": "OO + O[SiH2][Si]([GeH3])([GeH3])[GeH3] >> O + O[SiH2]O[Si]([GeH3])([GeH3])[GeH3]", "free_energy_at_25_C_kJ_per_mol": {"ωB97M-V": -503.6, "PBE0-D3(BJ)": -476.1, "r²SCAN-D4": -490.9, "LC-ωPBE-D3(BJ)": -491.6, "CCSD(T)": -511.9, "ωB97M-V in C-PCM": -503.8}, "energy_without_thermal_terms_by_ωB97M-V_kJ_per_mol": -519.6}, "starts_in_the_search": 7929, "series": ["SiH₂(OH) bound to a larger piece of Si or SiGe, in which what changes is the group that leaves", "SiH₂(OH)–Si(GeH₃)₃ with each etchant"], "structures_ang": {"the separate cluster": ["O 2.427 1.069 -1.700", "Si 0.762 0.986 -1.816", "Si -0.188 -0.009 0.078", "Ge -2.569 -0.072 -0.149", "Ge 0.663 -2.236 0.282", "Ge 0.410 1.251 2.021", "H 2.909 0.254 -1.489", "H 0.333 2.397 -1.973", "H 0.366 0.236 -3.041", "H -3.146 1.354 -0.273", "H -2.982 -0.871 -1.404", "H -3.207 -0.745 1.084", "H 2.204 -2.222 0.387", "H 0.101 -2.924 1.544", "H 0.274 -3.086 -0.947", "H 1.944 1.315 2.180", "H -0.124 2.696 1.922", "H -0.178 0.606 3.294"], "the reactants' complex": ["O 0.979 -1.680 1.026", "Si -0.515 -1.462 1.730", "Si -1.744 0.236 0.685", "Ge -4.011 0.129 1.446", "Ge -0.853 2.394 1.235", "Ge -1.725 -0.100 -1.685", "O 2.890 -0.520 -2.294", "O 3.970 -0.804 -1.381", "O 1.879 1.877 -1.278", "O 2.704 0.339 0.781", "O 1.255 -2.500 -1.584", "H 1.607 -0.907 0.999", "H -0.361 -1.165 3.182", "H -1.206 -2.768 1.589", "H -4.841 1.266 0.812", "H -4.085 0.283 2.981", "H -4.666 -1.215 1.065", "H -0.696 3.263 -0.031", "H 0.530 2.275 1.909", "H -1.794 3.135 2.209", "H -0.392 0.350 -2.314", "H -2.862 0.703 -2.353", "H -1.928 -1.593 -2.025", "H 2.242 -1.262 -2.102", "H 3.646 -0.409 -0.531", "H 0.919 1.935 -1.401", "H 2.153 1.079 -1.786", "H 2.327 1.057 0.211", "H 3.101 0.772 1.552", "H 0.386 -2.447 -2.011", "H 1.092 -2.259 -0.640"], "saddle 1": ["O 2.627 -0.635 -0.065", "Si 1.261 -0.539 -1.218", "Si 0.045 1.101 0.019", "Ge 0.557 3.252 -0.905", "Ge 0.751 1.279 2.303", "Ge -2.343 1.008 0.171", "O -0.782 0.307 -2.992", "O -0.212 -0.875 -2.375", "O 1.494 -2.264 1.764", "O -1.060 -2.442 1.274", "O -1.852 -2.318 -1.011", "H 3.014 0.203 0.230", "H 2.019 0.074 -2.348", "H 1.130 -2.022 -1.101", "H 2.087 3.452 -1.032", "H -0.041 3.438 -2.318", "H 0.022 4.408 -0.026", "H 2.290 1.322 2.447", "H 0.247 0.101 3.170", "H 0.204 2.573 2.954", "H -2.885 2.372 0.665", "H -3.056 0.689 -1.159", "H -2.807 -0.042 1.209", "H -0.217 0.424 -3.776", "H 1.985 -1.634 1.165", "H -0.054 -2.352 1.419", "H 1.561 -1.872 2.649", "H -1.479 -1.703 1.750", "H -1.407 -2.382 0.146", "H -1.839 -3.203 -1.410", "H -1.260 -1.720 -1.598"], "intermediate 1": ["O -2.053 -0.981 -0.265", "Si -0.440 -1.597 -0.092", "Si 1.218 -0.561 1.265", "Ge 3.048 0.587 0.238", "Ge 0.111 0.990 2.715", "Ge 2.153 -2.242 2.689", "O -0.511 -0.654 -2.697", "O 0.105 -0.396 -1.387", "O -2.708 0.807 -3.510", "O -0.357 2.243 -1.060", "O -2.739 1.341 -0.986", "H -2.674 -1.385 0.360", "H -0.887 -2.450 1.119", "H -0.068 -2.752 -0.966", "H 2.599 1.871 -0.494", "H 4.126 1.004 1.268", "H 3.748 -0.314 -0.806", "H -1.235 0.418 3.219", "H 0.957 1.340 3.962", "H -0.202 2.322 1.993", "H 2.852 -3.356 1.874", "H 3.210 -1.644 3.645", "H 1.075 -2.922 3.563", "H 0.268 -0.841 -3.250", "H -0.048 1.302 -1.170", "H -2.486 1.566 -4.072", "H -1.859 0.325 -3.370", "H 0.007 2.536 -0.210", "H -2.872 1.220 -1.990", "H -1.841 1.840 -0.930", "H -2.497 0.382 -0.654"], "saddle 2": ["O 2.549 -0.749 -0.157", "Si 1.184 -0.552 -1.336", "Si 0.027 1.076 -0.029", "Ge 0.540 3.260 -0.867", "Ge 0.737 1.144 2.260", "Ge -2.358 0.954 0.144", "O -0.777 0.445 -3.061", "O -0.259 -0.790 -2.499", "O 1.598 -2.350 1.623", "O -0.820 -2.435 1.432", "O -1.824 -2.382 -0.964", "H 2.963 0.061 0.180", "H 2.011 0.079 -2.406", "H 1.019 -2.035 -1.253", "H 0.016 4.378 0.066", "H 2.069 3.461 -0.999", "H -0.070 3.508 -2.266", "H 2.275 1.091 2.417", "H 0.155 -0.029 3.084", "H 0.260 2.445 2.952", "H -2.784 -0.112 1.182", "H -2.928 2.305 0.644", "H -3.074 0.621 -1.181", "H -0.199 0.583 -3.832", "H 2.028 -1.685 0.969", "H 0.340 -2.375 1.499", "H 1.805 -2.030 2.516", "H -1.188 -1.663 1.897", "H -1.185 -2.398 0.477", "H -1.366 -1.744 -1.577", "H -2.743 -2.080 -0.913"], "intermediate 2": ["O 2.380 1.228 -0.390", "Si 1.205 -0.106 1.160", "Si 0.157 -1.088 -0.701", "Ge -1.350 -2.821 -0.023", "Ge -1.068 0.427 -2.086", "Ge 1.849 -2.109 -2.051", "O 0.232 -0.983 2.331", "O 0.655 -0.626 3.682", "O -1.372 2.951 1.156", "O -2.177 0.447 2.040", "O 0.675 3.312 -0.646", "H 2.656 0.887 -1.255", "H 2.573 -0.582 1.460", "H 0.940 1.279 1.588", "H -2.569 -2.261 0.742", "H -1.884 -3.564 -1.269", "H -0.653 -3.859 0.881", "H -1.839 -0.394 -3.145", "H -2.095 1.247 -1.281", "H -0.139 1.404 -2.835", "H 1.218 -2.825 -3.264", "H 2.843 -1.053 -2.585", "H 2.651 -3.151 -1.242", "H -2.701 -0.032 1.380", "H 1.072 -1.453 3.984", "H -1.651 2.044 1.431", "H -2.186 3.381 0.853", "H -1.409 -0.141 2.211", "H 1.786 2.006 -0.572", "H -0.077 3.145 -0.024", "H 0.275 3.292 -1.529"], "saddle 3": ["O 1.940 1.100 1.410", "Si 1.233 -0.069 0.151", "Si -0.190 -1.391 -1.380", "Ge -1.224 -3.382 -0.565", "Ge -1.883 0.033 -2.283", "Ge 1.215 -2.031 -3.221", "O -0.269 -0.319 0.912", "O -0.633 0.328 2.366", "O 0.903 3.459 1.242", "O -1.668 2.553 1.011", "O 1.564 0.407 3.908", "H 1.575 2.053 1.361", "H 2.333 -1.043 0.365", "H 1.499 0.962 -0.891", "H -2.351 -3.058 0.443", "H -1.849 -4.244 -1.687", "H -0.200 -4.278 0.173", "H -2.846 0.527 -1.175", "H -1.257 1.297 -2.921", "H -2.753 -0.636 -3.374", "H 0.414 -2.664 -4.384", "H 1.975 -0.815 -3.805", "H 2.282 -3.065 -2.791", "H -1.960 2.181 0.162", "H -1.042 1.160 2.035", "H 1.202 3.940 0.454", "H -0.050 3.252 1.083", "H -2.407 3.103 1.316", "H 1.943 0.825 2.381", "H 1.856 -0.485 4.155", "H 0.647 0.299 3.550"], "the products' complex": ["O 1.538 -1.085 2.004", "Si 0.053 -1.617 1.556", "Si -1.607 0.035 -0.492", "Ge -3.715 -1.072 -0.218", "Ge -1.617 2.121 0.697", "Ge -1.196 0.437 -2.815", "O 2.041 -0.774 -1.552", "O -0.384 -0.950 0.107", "O 2.046 1.851 -0.720", "O 1.948 1.514 1.976", "O 3.714 -1.780 0.421", "H 1.690 -0.089 2.053", "H 0.169 -3.079 1.392", "H -0.978 -1.247 2.552", "H -3.739 -2.415 -0.979", "H -4.849 -0.181 -0.765", "H -4.000 -1.361 1.272", "H -3.025 2.753 0.656", "H -0.623 3.130 0.083", "H -1.225 1.904 2.175", "H 0.018 1.363 -3.026", "H -2.439 1.128 -3.416", "H -0.951 -0.880 -3.580", "H 2.711 -1.179 -0.953", "H 1.191 -0.989 -1.125", "H 2.057 0.927 -1.079", "H 1.205 2.224 -1.026", "H 1.960 1.696 0.999", "H 1.163 1.976 2.310", "H 2.996 -1.623 1.076", "H 3.849 -2.740 0.418"], "saddle 4": ["O -0.868 -0.441 1.940", "Si -0.985 -1.151 0.382", "Si -0.145 -0.037 -1.544", "Ge 1.850 -0.812 -2.612", "Ge -1.874 0.053 -3.194", "Ge 0.262 2.225 -0.871", "O 0.778 -1.775 0.568", "O 0.950 -2.683 1.709", "O -2.984 1.172 2.668", "O 2.669 -0.175 1.198", "O 1.201 0.715 2.887", "H -1.653 0.107 2.177", "H -2.371 -0.511 0.134", "H -1.460 -2.568 0.312", "H 3.097 -0.600 -1.724", "H 1.767 -2.324 -2.929", "H 2.119 -0.085 -3.952", "H -1.404 0.793 -4.468", "H -2.324 -1.362 -3.630", "H -3.127 0.790 -2.670", "H 1.614 2.354 -0.130", "H 0.305 3.209 -2.064", "H -0.838 2.725 0.095", "H 1.967 -0.827 0.823", "H 1.093 -3.534 1.260", "H -2.655 2.073 2.814", "H -3.579 1.254 1.905", "H 2.013 0.330 2.083", "H 2.820 0.493 0.506", "H 1.419 0.351 3.761", "H 0.344 0.242 2.566"], "saddle 5": ["O -2.163 -1.825 0.186", "Si -0.469 -2.053 0.364", "Si 1.188 -0.390 1.041", "Ge 2.840 0.492 -0.440", "Ge -0.047 1.448 1.946", "Ge 2.381 -1.346 2.890", "O -0.918 -1.416 -2.392", "O -0.106 -1.069 -1.056", "O -2.049 0.849 -2.519", "O -0.221 2.662 -2.208", "O -3.212 0.606 -0.272", "H -2.665 -2.215 0.917", "H -0.594 -2.441 1.846", "H 0.004 -3.367 -0.171", "H 2.223 1.356 -1.567", "H 3.885 1.384 0.275", "H 3.620 -0.644 -1.144", "H -1.143 0.949 2.917", "H 0.837 2.447 2.729", "H -0.764 2.246 0.831", "H 3.077 -2.672 2.498", "H 3.483 -0.397 3.418", "H 1.443 -1.662 4.078", "H -0.171 -1.518 -3.008", "H 0.070 3.065 -3.042", "H -1.326 1.560 -2.429", "H -1.572 -0.069 -2.561", "H 0.580 2.251 -1.836", "H -2.560 0.828 -1.618", "H -2.821 1.227 0.365", "H -2.830 -0.285 -0.038"]}, "run_times": ["search by a learned potential (OrbMol-v2) plus a model of solvation (31 atoms): 692 s on 32 vCPUs (Intel Xeon).", "convergence of saddles, with the descents to their ends, by B3LYP-D4 in C-PCM water, in PySCF, 6 runs (31 atoms): 1,015 to 2,304 s each on 16 vCPUs (AMD EPYC, Intel Xeon).", "relaxation of the lowest candidates by B3LYP-D4 in C-PCM water, in PySCF, 4 runs (31 atoms): 780 to 800 s each on 16 vCPUs (AMD EPYC).", "vibrations by B3LYP-D4 in C-PCM water, in PySCF, 9 runs (31 atoms): 1,003 to 1,627 s each on 32 vCPUs (AMD EPYC, Intel Xeon).", "def2-TZVPD single points in PySCF, in four functionals in SMD water, and in ωB97M-V also in C-PCM and a vacuum, 11 runs (31 atoms): 743 to 1,182 s each on 8 vCPUs (AMD EPYC, Intel Xeon).", "search by a learned potential (OrbMol-v2) plus a model of solvation, 3 runs (13 to 19 atoms): 29 to 232 s each on 16 vCPUs (AMD EPYC, Intel Xeon).", "relaxation of the lowest candidates by B3LYP-D4 in C-PCM water, in PySCF, 2 runs (18 to 19 atoms): 210 to 327 s each on 8 vCPUs (Intel Xeon).", "vibrations by B3LYP-D4 in C-PCM water, in PySCF, 2 runs (18 to 19 atoms): 345 to 451 s each on 16 vCPUs (AMD EPYC).", "relaxation of the lowest candidates by B3LYP-D4 in C-PCM water, in PySCF, 3 runs (3 to 13 atoms): 17 to 130 s each on 4 vCPUs (AMD EPYC).", "vibrations by B3LYP-D4 in C-PCM water, in PySCF, 3 runs (3 to 13 atoms): 7 to 184 s each on 4 vCPUs (AMD EPYC, Intel Xeon).", "search by a learned potential (OrbMol-v2) plus a model of solvation, 2 runs (3 to 4 atoms): 10 to 60 s each on 4 vCPUs (AMD EPYC).", "def2-TZVPD single points in PySCF, in four functionals in SMD water, and in ωB97M-V also in C-PCM and a vacuum, 5 runs (3 to 19 atoms): 18 to 438 s each on 4 vCPUs (AMD EPYC, Intel Xeon)."]}